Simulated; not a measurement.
{"fragment": "MeCpH", "formula": "C6H8", "abbreviations": {"MeCpH": "1-methylcyclopentadiene, C6H8"}, "face": "Ir(111)", "about": "Part of a network of reactions for the thermal atomic layer deposition of Ir on itself. The slab was cut from the crystal at rev-vdW-DF2's lattice (a = 3.859 Å), and is 11.1 Å thick, with its lowest 67% of atoms held. In rev-vdW-DF2's tests of this slab with Cl, CO and an adatom, a finer k-mesh than the energies' moved an energy of adsorption by up to 0.02 eV (1.0%), a wider cell (where the site was the same) by 0.05 eV (2.3%), and more held layers by 0.06 eV (2.9%), where the percentages are of those energies' mean size.", "method": "Plane-wave PAW DFT. rev-vdW-DF2 made the structures and vibrations, from starts that learned potentials proposed, and r²SCAN+rVV10, optB88-vdW and RPBE are single points on those structures. optB88-vdW is close kin to rev-vdW-DF2, so their agreement shows little, and RPBE has no dispersion, so it binds large fragments too weakly. A star marks what is adsorbed. Each fragment is alone in its cell on a clean face, where a film that grows is crowded and rough. Energies are electronic, with no zero-point energy unless they say so. The slab is Ir96, with its lowest 64 atoms held, in a cell of 1.03 nm² by 27.5 Å, with a dipole correction. Its k-mesh is 2×2 shifted for structures and 3×3 shifted for energies, which are extrapolated from a Gaussian smearing of 0.2 eV. Each energy had a search for lower electronic states. rev-vdW-DF2's also tested for a magnet, and the other methods have spin only where it found one. Free molecules and solids were relaxed in rev-vdW-DF2 too, in cells and meshes of their own, and each method has one cutoff for them and the slab. Atoms count as bonded within 1.22 times the sum of their covalent radii plus 0.1 Å, and hollows of different stacking aren't told apart. Wavenumbers are with the slab held still, so by the reduced mass the stretch of a bond to one of its atoms is too low, by up to about half where that atom is much the lighter.", "search": "The learned potential PET-MAD relaxed 64 starts, which were made by docking it at random sites. It then tried 32 changes to the lowest. Another learned potential relaxed 96 more starts. DFT relaxed 2 of the proposed structures.", "known_errors": ["Against 9 binding energies of H, O and small molecules on Ru, Rh and Ir, derived from measurements, the mean absolute error was 0.33 eV (29% of the mean size) in rev-vdW-DF2, 0.49 (43%) in r²SCAN+rVV10, 0.33 (29%) in optB88-vdW and 0.29 (25%) in RPBE. In rev-vdW-DF2, all of them were too strong. RPBE's error is mostly that of NH₃ and two alkanes, which it binds too weakly or not at all. In rev-vdW-DF2, 7 differences between them of over 0.2 eV (0.61 on average) were 25% off, and 100% had the right sign. So rev-vdW-DF2 missed our pass mark (0.2 eV and 25%, with differences under 50% off and 85% right in sign). Trends between faces are barely tested. No measured case had a halogen, a precursor or a large ligand, or was on Mo or a compound.", "A random 75 early fragments were searched again, about three times as hard and from another seed. In rev-vdW-DF2 that found a state over 0.1 eV lower (3% of a mean formation energy) in 6 of them, by at most 0.8 eV. The larger ones among them had had about 50 to 65 starts on PET-MAD, where later ones have 112."], "first_starts_that_became_something_else_on_PET-MAD": {"cyclo[C(CH3)CCHCHCH2]* + H*": 4, "cyclo[C(CH3)CCCHCH2]* + 2 H*": 1, "cyclo[C(CH3)CH2CHCCH]* + H*": 1}, "adsorption_energy_eV": {"reaction": "MeCpH(g) → MeCpH*", "rev-vdW-DF2": -2.51, "r²SCAN+rVV10": -2.93, "optB88-vdW": -2.39, "RPBE": -0.79, "range": "2.14 eV, 99% of their mean size (0.54 eV without RPBE)", "signs": "agree"}, "formation_energy_eV": {"reaction": "6 CH4(g) → MeCpH* + 8 H2(g)", "rev-vdW-DF2": 3.96, "r²SCAN+rVV10": 4.38, "optB88-vdW": 4.06, "RPBE": 6.34, "range": "2.38 eV, 51% of their mean size (0.42 eV without RPBE)", "signs": "agree"}, "desorption": {"about": "Whole, by detailed balance with an ideal gas, assuming that every collision sticks with no barrier, on 15 sites a nm². It may react sooner. The adsorbate's atoms vibrate harmonically on a rigid slab, with imaginary modes and those under 50 cm⁻¹ raised to that, which understates the entropy of what is loosely bound.", "°C": [200, 300, 400], "rev-vdW-DF2_zero_point_change_on_adsorbing_eV": 0.03, "free_energy_of_adsorption_at_10_Pa_eV": {"rev-vdW-DF2": [-1.03, -0.72, -0.42], "r²SCAN+rVV10": [-1.45, -1.15, -0.84], "optB88-vdW": [-0.91, -0.6, -0.3], "RPBE": [0.69, 1.0, 1.3]}, "log10_rate_constant_per_s": {"rev-vdW-DF2": [-7.0, -2.4, 0.7], "r²SCAN+rVV10": [-11.5, -6.2, -2.4], "optB88-vdW": [-5.7, -1.4, 1.6], "RPBE": [11.3, 12.7, 13.6], "range": [22.8, 18.9, 16.0], "range_without_RPBE": [5.8, 4.8, 4.0]}}, "in_rev-vdW-DF2": {"bonded": "C to 1 Ir (×4)", "bonds_to_the_slab_Å": {"C5–Ir(s)": [2.2], "C6–Ir(s)": [2.28], "C8–Ir(s)": [2.13], "C10–Ir(s)": [2.13]}, "own_bonds_Å": {"C1–C5": 1.5, "C5–C6": 1.44, "C6–C8": 1.48, "C8–C10": 1.52, "C5–C12": 1.52, "C10–C12": 1.53}, "bader_charge_e": -0.09, "bader_charges_e": {"C1": 0.03, "C5": -0.06, "C6": -0.1, "C8": -0.09, "C10": -0.09, "C12": 0.04}, "work_function_eV": {"clean": 5.75, "with_it": 4.66}, "d_band_centre_of_the_bonded_atoms_when_clean_eV": -2.13, "largest_move_of_a_slab_atom_Å": 0.2, "wavenumbers_cm-1": "89 125 153 205 255 287 313 353 442 484 580 611 727 809 858 876 891 912 922 963 990 997 1019 1106 1125 1194 1200 1242 1266 1352 1359 1403 1408 1426 2841 2898 2899 2950 2988 2989 3009 3012", "poses_and_their_eV_above_it_on_the_structures_mesh": [["C to 1 Ir (×4)", 0.0], ["C to 1 Ir (×4)", 0.02]], "structure_Å": "C1 0.00 0.00 3.05; H2 -0.87 0.63 2.78; H3 0.01 -0.14 4.14; H4 0.92 0.56 2.78; C5 -0.05 -1.34 2.37; C6 -1.28 -2.05 2.15; H7 -2.26 -1.62 2.41; C8 -1.06 -3.51 2.08; H9 -1.70 -4.15 2.71; C10 0.44 -3.69 2.14; H11 0.77 -4.61 2.64; C12 0.98 -2.39 2.77; H13 2.02 -2.14 2.49; H14 0.96 -2.48 3.88; Ir(s) -0.35 -1.35 0.19; Ir(s) -1.71 -3.82 0.07; Ir(s) 1.02 -3.80 0.09"}, "run_times": ["a search for a fragment's poses with the learned potential PET-MAD (110 atoms): 275 s on 16 vCPUs (AMD EPYC).", "relaxations with a learned potential, and not DFT (110 atoms): 11 s on one shared H100.", "rev-vdW-DF2 relaxation of a slab, 3 runs (96 to 110 atoms): 58 to 118 s each on 16 vCPUs (AMD EPYC).", "rev-vdW-DF2 single point on a slab, with a search for lower electronic states, 3 runs (96 to 110 atoms): 30 to 472 s each on 16 vCPUs (AMD EPYC).", "r²SCAN+rVV10 single point on a slab, with a search for lower electronic states, 2 runs (96 to 110 atoms): 206 to 211 s each on 16 vCPUs (AMD EPYC).", "optB88-vdW single point on a slab, with a search for lower electronic states, 2 runs (96 to 110 atoms): 52 to 75 s each on 16 vCPUs (AMD EPYC).", "RPBE single point on a slab, with a search for lower electronic states, 2 runs (96 to 110 atoms): 39 to 50 s each on 16 vCPUs (AMD EPYC).", "rev-vdW-DF2 force constants of an adsorbate by finite differences in the DFT code, 3 runs (110 atoms): 440 to 694 s each on 16 vCPUs (AMD EPYC)."]}